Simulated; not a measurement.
{"formula": "La8Ir3PTe4", "space_group": "R-3m", "property": "relaxed structure and formation energy", "method": {"name": "r²SCAN+rVV10", "program": "our DFT code"}, "notes": ["A learned potential took the relaxation's first steps, and DFT finished it. No distortion of lower symmetry was looked for, except any that an order of spins or orbitals brings, so the crystal may be unstable against one.", "The values with spin–orbit coupling rest on a further run, with no atom moved. All the others leave it out. In our tests on six compounds, our DFT code and VASP differed by 0.01 eV per atom on average in the coupling's effect on the formation energy.", "The hull is built from a list of measured and predicted phases of these elements, in the same method. Most of those were relaxed by a learned potential and then loosely by DFT, which in a few left the potential's cell as it was.", "In our tests the cohesive energies of 22 transition metals missed by 0.4 eV per atom on average, and a compound carries its elements' errors in proportion.", "The states at the Fermi level are averaged over about 0.1 eV.", "A label such as La1 counts that element's sites, in the structure's order.", "Our list of phases has no other structure of this formula, so none was compared."], "structure": {"cell": {"a": 8.614, "c": 22.632}, "sites": [["La", "6c", 0, 0, 0.2378], ["La", "18h", 0.1629, 0.8371, 0.0969], ["Ir", "9d", 0.5, 0, 0.5], ["P", "3b", 0, 0, 0.5], ["Te", "3a", 0, 0, 0], ["Te", "9e", 0.5, 0, 0]], "relaxed_in": "r²SCAN+rVV10", "before_relaxation": {"source": "a calculated one from the Alexandria database", "space_group": "R-3m", "cell": {"a": 8.657, "c": 22.74}, "sites": [["La", "6c", 0, 0, 0.2377], ["La", "18h", 0.1635, 0.8365, 0.0968], ["Ir", "9d", 0.5, 0, 0.5], ["P", "3b", 0, 0, 0.5], ["Te", "3a", 0, 0, 0], ["Te", "9e", 0.5, 0, 0]]}}, "values": {"formation_energy_eV_per_atom": -1.431, "energy_above_hull_meV_per_atom": 31, "cohesive_energy_eV_per_atom": 5.82, "band_gap_eV": 0.0, "states_at_fermi_level_per_eV_per_atom": 0.63, "unenhanced_sommerfeld_coefficient_mJ_per_K2_per_mol_of_atoms": 1.49, "density_g_per_cm3": 7.64, "volume_Å3_per_atom": 30.3, "magnetic_order": "none", "formation_energy_with_spin_orbit_eV_per_atom": -1.411, "band_gap_with_spin_orbit_eV": 0.0, "states_at_fermi_level_with_spin_orbit_per_eV_per_atom": 0.64, "dimensions_of_bonding": 3, "is_polar": false, "nearest_neighbours_Å": {"La–Ir": 2.92, "La–P": 2.99, "La–Te": 3.27}, "neighbours": {"La1": "3 Ir at 2.96 Å and 3 Te at 3.30 Å", "La2": "2 Ir at 2.92 Å, 1 P at 2.99 Å and 3 Te (1 at 3.27 and 2 at 3.34 Å)", "Ir": "6 La (4 at 2.92 and 2 at 2.96 Å) [octahedron, angles 86 to 94°]", "P": "6 La at 2.99 Å [PLa₆ octahedron, angles 85 to 95°]", "Te1": "6 La at 3.27 Å [TeLa₆ octahedron, angles 80 to 100°]", "Te2": "6 La (2 at 3.30 and 4 at 3.34 Å) [TeLa₆ octahedron, angles 81 to 99°]"}, "lowest_mixture_of_other_formulas": [{"formula": "La6IrTe5", "space_group": "C2/m", "share_of_atoms": 0.45, "formation_energy_eV_per_atom": -1.688, "structure_is_by_analogy": true}, {"formula": "LaIr", "space_group": "P6_3/mmc", "share_of_atoms": 0.3, "formation_energy_eV_per_atom": -0.748, "structure_is_from": "Alexandria"}, {"formula": "La2PTe", "space_group": "R-3m", "share_of_atoms": 0.25, "formation_energy_eV_per_atom": -1.913, "structure_is_from": "Alexandria"}], "energy_above_that_mixture_meV_per_atom": 31}, "notes_on_the_results": {"notes": ["Through its 3 Te, La1 shares edges with 3 La, and corners with 9 La (La–Te–La 81 to 180°). Through its 1 P and 3 Te, La2 shares edges with 5 La, and corners with 10 La (La–P/Te–La 80 to 180°). That count leaves out Ir.", "The formation energy is relative to double hcp La, fcc Ir, black P (measured enthalpies usually start from red P or else from white P, which lies higher) and trigonal Te.", "No lower state came from starting with parallel or opposed spins. The relaxation ended with a net 0.42 μB in its cell of 16 atoms, which counts as only a trace, so the final run had no spin."], "on_the_method": {"known_error": "On compounds with a large volume per atom in our tests, it missed measured formation enthalpies by 0.06 eV per atom and volumes by 1.7% on average. Its competing phases and elements may have used any of our builds. Put on one zero, their energies agreed within 0.13 meV per atom in nine of ten, but about one magnetic run in fifty ended in another state."}}, "run_times": {"relaxation_and_ground_state": ["The learned potential PET-MAD, first guess at the structure, which DFT may not use (16 atoms): 11 s on 4 vCPUs (AMD EPYC).", "Our DFT code, r²SCAN+rVV10 single point, 2 runs (16 atoms): 35 s (4×4×4 k-mesh, light settings) and 57 s (25 k-points, spin-polarised) on 4 vCPUs (Intel Xeon).", "Our DFT code, r²SCAN+rVV10 single point, 9 runs: from 10 s (16 atoms, 4×4×4 k-mesh, spin-polarised, light settings) to 35 s (32 atoms, 32 k-points, spin-polarised, light settings) on 16 vCPUs (AMD EPYC), summing to 2.9 min.", "Our DFT code, r²SCAN+rVV10 relaxation, 2 runs (16 atoms, 108 k-points, spin-polarised, 4 steps): 29 to 30 s each on 16 vCPUs (AMD EPYC).", "Our DFT code, r²SCAN+rVV10 single point with band energies (16 atoms, 100 k-points, bands at 65 k-points): 27 s on 16 vCPUs (AMD EPYC).", "Our DFT code, r²SCAN+rVV10 single point with density of states (16 atoms, 50 k-points, 400-point k-mesh for the density of states): 21 s on 16 vCPUs (AMD EPYC).", "Our DFT code, r²SCAN+rVV10+SOC single point with density of states (16 atoms, 50 k-points, 400-point k-mesh for the density of states): 43 s on 16 vCPUs (AMD EPYC).", "Together these used 92 vCPU-minutes."]}}